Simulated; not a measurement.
{"formula": "CrVO3", "space_group": "P-1", "property": "magnetic ordering temperature, exchange couplings and magnons", "method": {"name": "r²SCAN+U (U = 1 eV on Cr and 1 eV on V) fit to collinear orders' energies, with a classical Monte Carlo", "program": "The DFT code and UppASD 6.0.2", "known_error": "On oxides and fluorides with a U it was mostly too low, and came within a quarter of the measured ordering temperature for 7 of 9 in our first test but only 1 of 11 in a second, where it gave 0.1 to 2 times the measured one, and it was far too high for a ferromagnetic iodide."}, "notes": ["These values belong to the calculated collinear order, which may well not be the real one, and another order would have others.", "The couplings are from the energies of collinear orders, with the relaxed crystal held. 51 runs were made, in cells of up to 40 atoms. The k-meshes have 24 to 60 points.", "The model leaves out anisotropy, which can hold a collinear order against a small gain.", "The Curie–Weiss temperature is much rougher than an ordering temperature, and can have the wrong sign where couplings compete.", "A coupling's neighbours are the number of such pairs that an atom of its first site has, on average.", "With a U the couplings and magnons may still be too strong. Classical spins order too low, which can hide that in the temperature.", "An element's sites are numbered as they come in the structure.", "The remaining notes are on the crystal's structure and ground state.", "In our tests on oxides, the gap in r²SCAN with a U missed measured ones by 0.5 eV on average, and was about as often too wide as too narrow.", "r²SCAN+U can choose the wrong magnetic order, or give one to a crystal that really has none."], "caution": "Some of these results are doubtful; see the notes after them.", "values": {"neel_temperature_K": null, "mean_field_temperature_K": null, "curie_weiss_temperature_K": -74, "model_keeps_the_order": false, "magnon_bandwidth_meV": null, "mean_spins_with_what_they_induce_μB": {"Cr1": 3.0, "Cr2": 3.0, "V1": 2.0, "V2": 2.0}, "chief_couplings": [{"pair": "Cr2–Cr2", "distance_Å": 2.89, "neighbours": 1, "spins": "opposed", "J_meV": -12.6}, {"pair": "Cr2–Cr2", "distance_Å": 2.92, "neighbours": 1, "spins": "opposed", "J_meV": -12.9}, {"pair": "Cr2–V1", "distance_Å": 2.9, "neighbours": 1, "spins": "opposed", "J_meV": -23.2}, {"pair": "V2–V2", "distance_Å": 2.91, "neighbours": 1, "spins": "parallel", "J_meV": 6.4}, {"pair": "Cr1–V2", "distance_Å": 2.91, "neighbours": 1, "spins": "opposed", "J_meV": -21.9}, {"pair": "Cr1–V2", "distance_Å": 2.91, "neighbours": 1, "spins": "opposed", "J_meV": -17.1}, {"pair": "Cr1–Cr1", "distance_Å": 2.94, "neighbours": 1, "spins": "opposed", "J_meV": -13.3}, {"pair": "Cr2–V2", "distance_Å": 3.42, "neighbours": 1, "spins": "opposed", "J_meV": 3.9}, {"pair": "Cr2–V2", "distance_Å": 3.45, "neighbours": 1, "spins": "opposed", "J_meV": 5.4}, {"pair": "Cr2–V2", "distance_Å": 3.72, "neighbours": 1, "spins": "opposed", "J_meV": 5.6}, {"pair": "Cr2–V2", "distance_Å": 3.72, "neighbours": 1, "spins": "opposed", "J_meV": 2.9}, {"pair": "Cr1–V1", "distance_Å": 3.42, "neighbours": 1, "spins": "parallel", "J_meV": 7.3}, {"pair": "Cr1–V1", "distance_Å": 3.45, "neighbours": 1, "spins": "parallel", "J_meV": 6.4}, {"pair": "Cr1–V1", "distance_Å": 3.75, "neighbours": 1, "spins": "parallel", "J_meV": 3.1}, {"pair": "V1–V2", "distance_Å": 3.44, "neighbours": 1, "spins": "parallel", "J_meV": 3.4}, {"pair": "V1–V2", "distance_Å": 3.66, "neighbours": 1, "spins": "parallel", "J_meV": 3.5}, {"pair": "V1–V2", "distance_Å": 3.69, "neighbours": 1, "spins": "opposed", "J_meV": 3.2}, {"pair": "V1–V2", "distance_Å": 3.69, "neighbours": 1, "spins": "parallel", "J_meV": 1.9}, {"pair": "Cr1–Cr2", "distance_Å": 3.69, "neighbours": 1, "spins": "opposed", "J_meV": 3.5}]}, "structure": {"cell": {"a": 4.99, "b": 5.409, "c": 8.652, "alpha": 74.49, "beta": 89.97, "gamma": 63.03}, "sites": [["Cr", "2i", 0.022, 0.458, 0.1757], ["Cr", "2i", 0.2287, 0.0402, 0.5765], ["V", "2i", 0.2742, 0.949, 0.9229], ["V", "2i", 0.476, 0.5522, 0.3256], ["O", "2i", 0.0251, 0.75, 0.2796], ["O", "2i", 0.0295, 0.7466, 0.9715], ["O", "2i", 0.0653, 0.7533, 0.6239], ["O", "2i", 0.4275, 0.2534, 0.8751], ["O", "2i", 0.4694, 0.2509, 0.2231], ["O", "2i", 0.4717, 0.2475, 0.5273]], "relaxed_in": "r²SCAN+U (U = 1 eV on Cr and 1 eV on V)", "starting_structure": "a calculated one from the Materials Project"}, "ground_state": {"method": "r²SCAN+U", "program": "dft", "energy_above_hull_meV_per_atom": 7, "magnetic_order": "antiferromagnetic"}, "notes_on_the_results": {"notes": ["They are fitted to E = −Σ J e·e over pairs of unit vectors, so a positive J favours parallel spins. There are 29 couplings, out to 3.7 Å, which take in those of longer bonds. Of the couplings, 10 are too small to tell from none, and taken as none. The fit misses the energies by 0.96 meV per spin, where those energies span 55 meV per spin. So large a misfit could hide weak couplings that matter, so the results are rough.", "All of one atom's couplings add up to: Cr1 +65.6, Cr2 +27.4, V1 +45.7, V2 +33.3 meV. In such a sum each counts as positive where it favours this order. In the model, parallel spins lie 29 meV per spin above this order, with the structure held.", "Cooled in UppASD, the model ends in a spiral or canted state, 3.3 meV per spin below this order. That gain is 13.4% of the cooled state's energy. In that state the Cr2–V2 pairs at 3.45 Å that are opposed in this order have a mean cosine of +0.62, and the Cr2–V2 pairs at 3.72 Å that are opposed in this order have a mean cosine of +0.62.", "In a classical Monte Carlo (UppASD) the cooled state orders at 107 K, against 219 K in mean field. Since that state isn't the collinear order that was calculated, neither of its temperatures is given as a value.", "With the same couplings, quantum spins that all had one S would have mean-field and Curie–Weiss temperatures (S + 1)/S times as large as these classical ones. But the model's moments differ in size, and if the real spins do too, no such factor holds."]}, "run_times": {"this_property": ["r²SCAN+U single point, 51 runs (spin-polarised): from 6 s (20 atoms, 60 k-points) to 61 s (40 atoms, 36 k-points) on 16 vCPUs, summing to 19 min.", "UppASD, classical Heisenberg Monte Carlo temperature scan with the model's ground state (16 spins and 68 couplings per cell, supercells of some thousands of spins): 31 s on 16 vCPUs (AMD EPYC).", "Together these used 5.2 vCPU-hours."]}}